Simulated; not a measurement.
{"formula": "Ti3Sn7O20", "space_group": "Cmmm", "property": "surface energy and band edges", "of": {"face": "(1 1 0)", "terminations": ["5 O, with Ti2Sn3 at 0.91 Å beneath it as cut", "5 O, with TiSn4 at 0.93 Å beneath it as cut"]}, "method": {"name": "r²SCAN on a slab, with HSE06 for the band edges that are marked so", "program": "dft", "known_error": "In our tests on ten faces, ionisation energies were on average 0.4 eV off in HSE06 and 0.8 in r²SCAN, and up to 1.1 and 1.7 too low (MgO), and seven faces' affinities 0.3 and 0.4 eV off on average, and up to 0.9 and 1.2; the surface energy is untested."}, "notes": ["The cut breaks 9.5 Sn–O (2.04 to 2.06 Å) and 4.1 Ti–O (1.98 Å) bonds per nm², for the two new faces together.", "The slab's two sides differ, so its energy and stress are their means, and any pair of numbers is in the order of the terminations.", "The slab is bare and stoichiometric. A learned potential (PET-OMat) chose its cut and starting positions, from which r²SCAN relaxed it, with its middle held. A reconstruction may have been missed.", "The values leave out spin–orbit coupling.", "The remaining notes are on the crystal's structure and ground state.", "The gap in r²SCAN is typically 20 to 30% too narrow, by our tests."], "structure": {"cell": {"a": 6.657, "b": 6.662, "c": 15.678}, "sites": [["Ti", "2a", 0, 0, 0], ["Ti", "4l", 0, 0.5, 0.2995], ["Sn", "2c", 0.5, 0, 0.5], ["Sn", "4k", 0, 0, 0.1993], ["Sn", "4k", 0, 0, 0.3975], ["Sn", "4l", 0, 0.5, 0.0995], ["O", "4h", 0.1942, 0, 0.5], ["O", "4i", 0, 0.2972, 0], ["O", "8n", 0, 0.3088, 0.2032], ["O", "8n", 0, 0.3092, 0.3955], ["O", "8o", 0.1912, 0, 0.0959], ["O", "8o", 0.2029, 0, 0.2987]], "relaxed_in": "r²SCAN", "starting_structure": "a calculated one from the Materials Project", "slab": {"atoms": 150, "thickness_A": 23.5, "surface_cell": {"a": 4.71, "b": 15.68, "gamma": 90.0}}}, "values": {"mean_surface_energy_J_per_m2": 1.27, "ionisation_energy_eV": [8.03, 8.18], "electron_affinity_eV": [5.65, 5.8], "ionisation_energy_hse06_eV": [8.89, 9.05], "electron_affinity_hse06_eV": [5.18, 5.34], "mean_tensile_surface_stress_averaged_over_directions_N_per_m": 1.2, "outer_atoms_move_out_from_slab_middle_A": [{"O": 0.08}, {"O": 0.11}]}, "ground_state": {"method": "r²SCAN", "program": "dft", "energy_above_hull_meV_per_atom": 30, "magnetic_order": "none"}, "run_times": {"this_property": ["The learned potential PET-OMat, first guess at the structure, which DFT may not use (30 atoms): 17 s on 4 vCPUs (AMD EPYC).", "The learned potential PET-OMat, screening and relaxations of candidate slabs, 3 runs (at most 128 atoms): from 89 s (1 face) to 11 min (13 faces) on 16 vCPUs (AMD EPYC), summing to 14 min.", "r²SCAN relaxation in a fixed cell, 5 runs (cell with vacuum): from 69 s (120 atoms, 6 k-points, 6 steps) to 2.3 min (180 atoms, 6 k-points, 7 steps) on 16 vCPUs (AMD EPYC), summing to 8.6 min.", "r²SCAN relaxation in a fixed cell (120 atoms, 6 k-points, cell with vacuum, 6 steps): 6 s on one H100 GPU.", "r²SCAN single point, 9 runs (cell with vacuum): from 19 s (120 atoms, 2 k-points) to 3.1 min (120 atoms, 8 k-points) on 16 vCPUs, summing to 12 min.", "r²SCAN single point, 3 runs (30 atoms): from 20 s (64 k-points) to 33 s (60 k-points) on 4 vCPUs, summing to 75 s.", "r²SCAN single point (90 atoms, 10 k-points, cell with vacuum): 4 s on one H100 GPU.", "r²SCAN single point with band energies, 3 runs (cell with vacuum): from 3.1 min (180 atoms, 8 k-points, bands at 14 k-points) to 4.0 min (150 atoms, 10 k-points, bands at 18 k-points) on 16 vCPUs (AMD EPYC), summing to 10 min.", "r²SCAN single point with band energies, 2 runs (30 atoms, bands at 1 k-point): 16 s (32 k-points) and 17 s (36 k-points) on 4 vCPUs (AMD EPYC).", "HSE06 single point with band energies (30 atoms, 36 k-points, bands at 2 k-points): 41 s on 16 vCPUs (AMD EPYC).", "HSE06 single point, 3 runs (cell with vacuum): from 2.1 min (120 atoms, 2 k-points) to 2.4 min (90 atoms, 3 k-points) on 16 vCPUs (AMD EPYC), summing to 6.7 min.", "Together these used 14 vCPU-hours and 10 s of an H100.", "These runs were for 3 cuts of its faces together."]}}